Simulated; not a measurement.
{"formula": "CeIrAl", "space_group": "Pnma", "property": "magnetic ground state among collinear orders", "method": {"name": "r²SCAN", "program": "dft", "known_error": "On compounds of Ce, Yb and the actinides in our tests, it told rightly whether a magnet has a net moment or is an antiferromagnet in 29 of 41, and gave moments to 30 of 43 that have no magnetic order."}, "notes": ["The moments are spins alone, and a site's is that within a sphere whose radius is about 0.4 of its atom's shortest bond.", "The values with spin–orbit coupling rest on a further run, with no atom moved and the spins started along c. All the others leave it out.", "r²SCAN leaves the 4f electron of trivalent Ce at the Fermi level, which can make an insulator a metal. A partly filled 4f shell has several states in r²SCAN, and a calculation can end in one that is up to 0.1 eV per atom above the lowest.", "The moment on Ce is the spin alone, without the orbital moment, which opposes the spin and is usually larger."], "caution": "Some of these results are doubtful; see the notes after them.", "structure": {"cell": {"a": 6.883, "b": 4.33, "c": 7.929}, "sites": [["Ce", "4c", 0.0379, 0.25, 0.1805], ["Ir", "4c", 0.2624, 0.25, 0.8818], ["Al", "4c", 0.1329, 0.25, 0.5607]], "relaxed_in": "r²SCAN", "starting_structure": "a calculated one from the Materials Project"}, "values": {"magnetic_order": "antiferromagnetic", "kind_of_order_is_decided_in_this_method": false, "net_moment_μB_per_formula_unit": 0.0, "site_moments_μB": {"Ce": [0.56, -0.56, 0.02, -0.02]}, "with_spin_orbit": {"sizes_of_spin_moments_μB": {"Ce": {"from": 0.01, "to": 0.49}}}, "without_it_on_the_same_k_points": {"sizes_of_spin_moments_μB": {"Ce": {"from": 0.03, "to": 0.59}}}, "list_of_orders": [{"order": "parallel spins with other moments on Ce", "energy_meV_per_magnetic_atom": -2.2}, {"order": "parallel spins", "energy_meV_per_magnetic_atom": -1.9}, {"order": "spins opposed in 1/4 of the Ce–Ce pairs at 3.62 Å and all at 5.53 Å", "energy_meV_per_magnetic_atom": -0.8}, {"order": "parallel spins on Ce with the smaller Ce opposed", "energy_meV_per_magnetic_atom": 3.8}]}, "ground_state": {"method": "r²SCAN", "program": "dft", "energy_above_hull_meV_per_atom": 0}, "notes_on_the_results": {"notes": ["By their coarse meshes of k-points, the list's energies can be several meV off.", "The magnetic order is undecided, since the lowest states are too close to rank with confidence. One of them has a net moment of 0.3 μB per formula unit, and the values are for another. Spins are parallel out to 4.33 Å, and opposed in all of the Ce–Ce pairs at 5.53 Å and in all at 6.88 Å. The spins form (101) layers 2.3 to 2.9 Å apart, two up and two down. DFT often gives a metal weak moments that the real one lacks, so this one's may not be real.", "This is the lowest state found from 11 collinear starts. The list's distances and energies, per magnetic atom, are from rougher runs with fewer k-points, on the structure relaxed from parallel spins. The order that ends lowest has none at 3.62 Å and all at 5.53 Å opposed. With the two compared states relaxed and with the full k-points, this state lies 0.7 meV per magnetic atom below parallel spins. The list leaves out the state without moments, which lies at +7.3. The atoms that count as magnetic here are half of the Ce.", "In its magnetic order, a distortion shifts atoms by up to 0.03 Å, which is averaged out in the structure that is given."]}}